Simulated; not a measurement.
{"formula": "AgCuSe2", "space_group": "Immm", "property": "relaxed structure and formation energy", "method": {"name": "r²SCAN+rVV10", "program": "dft", "known_error": "On layered crystals in our tests, it missed measured formation enthalpies by 0.08 eV per atom and volumes by 1.9% on average. Its competing phases and elements may have used any of our builds. Put on one zero, their energies agreed within 0.13 meV per atom in nine of ten, but about one magnetic run in fifty ended in another state."}, "notes": ["A learned potential took the relaxation's first steps, and DFT finished it. No distortion of lower symmetry was looked for, except any that an order of spins or orbitals brings, so the crystal may be unstable against one.", "The hull is built from a list of measured and predicted phases of these elements, in the same method. Most of those were relaxed by a learned potential and then loosely by DFT, which in a few left the potential's cell as it was.", "In our tests the cohesive energies of 22 transition metals missed by 0.4 eV per atom on average, and a compound carries its elements' errors in proportion.", "The states at the Fermi level are averaged over about 0.1 eV.", "The formation energy is relative to fcc Ag, fcc Cu and trigonal Se."], "caution": "Some of these results are doubtful; see the notes after them.", "values": {"formation_energy_eV_per_atom": -0.052, "energy_above_hull_meV_per_atom": 98, "cohesive_energy_eV_per_atom": 3.23, "band_gap_eV": 0.0, "states_at_fermi_level_per_eV_per_atom": 0.3, "unenhanced_sommerfeld_coefficient_mJ_per_K2_per_mol_of_atoms": 0.71, "density_g_per_cm3": 6.64, "volume_Å3_per_atom": 20.59, "magnetic_order": "none", "dimensions_of_bonding": 2, "is_polar": false, "nearest_neighbours_Å": {"Cu–Se": 2.41, "Ag–Se": 2.68}, "neighbours": {"Ag": "4 Se at 2.68 Å and 4 Cu at 2.78 Å", "Cu": "4 Se at 2.41 Å and 4 Ag at 2.78 Å [CuSe₄ square, angles 85 to 95°]", "Se": "2 Cu at 2.41 Å (95° apart) and 2 Ag at 2.68 Å"}, "shortest_distances_of_other_pairs_Å": {"Ag–Ag": 3.57, "Cu–Cu": 3.57}, "lowest_mixture_of_other_formulas": [{"formula": "Ag2Se", "space_group": "P2_12_12_1", "share_of_atoms": 0.375, "formation_energy_eV_per_atom": -0.125, "structure_is_from": "the Materials Project"}, {"formula": "CuSe2", "space_group": "Pnnm", "share_of_atoms": 0.375, "formation_energy_eV_per_atom": -0.147, "structure_is_from": "the Materials Project"}, {"formula": "CuSe", "space_group": "P-3m1", "share_of_atoms": 0.25, "formation_energy_eV_per_atom": -0.189, "structure_is_from": "our own calculations"}], "energy_above_that_mixture_meV_per_atom": 98}, "structure": {"cell": {"a": 3.57, "b": 4.26, "c": 10.829}, "sites": [["Ag", "2a", 0, 0, 0], ["Cu", "2c", 0.5, 0.5, 0], ["Se", "4j", 0.5, 0, 0.3502]], "relaxed_in": "r²SCAN+rVV10", "before_relaxation": {"source": "a calculated one from the Alexandria database", "space_group": "Immm", "cell": {"a": 3.638, "b": 4.328, "c": 11.267}, "sites": [["Ag", "2a", 0, 0, 0], ["Cu", "2c", 0.5, 0.5, 0], ["Se", "4j", 0.5, 0, 0.3552]]}}, "notes_on_the_results": {"notes": ["Through its 4 Se, Ag shares edges with 2 Ag and 4 Cu. Through its 4 Se, Cu shares edges with 4 Ag and 2 Cu.", "The strongest bonds, judged by their lengths, form layers, and the shortest contact between those is Se–Se at 3.53 Å.", "Another structure of this formula, one from Alexandria in space group C2/m, lies 86 meV per atom below the crystal. That structure has a formation energy of −0.138 eV per atom and 20.0 Å³ per atom, and is listed with 4 atoms in its primitive cell. On its own mesh of k-points, that structure's gap is zero in r²SCAN+rVV10.", "No lower state came from starting with parallel or opposed spins."]}, "run_times": {"relaxation_and_ground_state": ["The learned potential PET-MAD, first guess at the structure, which DFT may not use (4 atoms): 17 s on 4 vCPUs (AMD EPYC).", "r²SCAN+rVV10 single point, 9 runs: from 6 s (4 atoms, 400 k-points, light settings) to 21 s (8 atoms, 192 k-points, spin-polarised, light settings) on 4 vCPUs (Intel Xeon), summing to 1.7 min.", "r²SCAN+rVV10 single point, 3 runs (8 atoms, spin-polarised, light settings): from 11 s (200 k-points) to 24 s (240 k-points) on 16 vCPUs (Intel Xeon), summing to 50 s.", "r²SCAN+rVV10 relaxation (4 atoms, 480 k-points, 7 steps): 27 s on 4 vCPUs (Intel Xeon).", "r²SCAN+rVV10 relaxation (4 atoms, 2,560 k-points, 7 steps): 16 s on 16 vCPUs (Intel Xeon).", "r²SCAN+rVV10 single point with band energies (4 atoms, 540 k-points, bands at 408 k-points): 6 s on 16 vCPUs (Intel Xeon).", "Together these used 29 vCPU-minutes."]}}